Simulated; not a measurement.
{"material": "amorphous Hf₆₇Y₂₂Lu₁₁ oxide", "family": "amorphous high-κ oxides", "design": {"base": "Hf", "second": "Y", "second_percent": 22, "third": "Lu", "third_percent": 11, "fourth": null, "fourth_percent": 0, "nitrogen": 0}, "nominal_atomic_percent": {"Hf": 23.63, "Lu": 3.88, "O": 64.73, "Y": 7.76}, "method": "One cell of this glass, which learned potentials quenched from the melt and DFT then relaxed. One cell's values scatter about the glass's. Springs kept the hot anions from pairing. So fast a quench leaves more disorder than a real glass has, and the composition may really crystallise or unmix. VASP then calculated the cells in r²SCAN+rVV10 at one k-point, without spin. A cell counts as relaxed if no force is over 0.15 eV/Å. A learned potential proposes how the ions follow a strain or a field, and directions in which it slides are pinned. That can leave one cell's modulus a fifth too high. The moduli are Voigt's averages, an upper bound. Neighbours are counted within 1.32 times the cation's usual distance to its three nearest anions, and their means are over the cations. The mean bond length averages each kind of bond's median. The formation energy is from the elements' crystals and molecules, whose runs had their own cutoff and k-meshes, with no correction. The electrons' responses are plain r²SCAN's. The spectrum is of independent electrons on a finer mesh, with the empty bands raised by HSE06's shift. Tauc's line is fitted where α is 30,000 to 200,000 per cm, and no gap is given where it ends well below the cells' lowest transitions. The index is at 633 nm, from ε∞ in a finite field, with that spectrum's dispersion.", "check_against_measurements": {"summary": "Against measurements on dense films and bulk glasses of oxides and oxynitrides, this method's mean error, and its root-mean-square error in a change, were: density 1% low and 5% (45 cases); Young's modulus 18% low and 21% (29 cases); index 1% high and 3% (34 cases); dielectric constant κ 3% low and 37% (76 cases); Tauc gap 13% low and 23% (31 cases, and 1 with no value). Over amorphous materials of all sorts, they were 1% high and 2% for 50 bond lengths, and 1% high and 13% for 53 coordination numbers. No formation energy or thermal conductivity was compared.", "properties": {"density": {"bar": "met", "least_change_taken_as_resolved": "12%"}, "Young's modulus": {"bar": "missed, with an error in a change of 21% (23% among films), against a bar of 11% and 64% for predicting no change", "least_change_taken_as_resolved": "26%"}, "refractive index": {"bar": "missed, with an error in a change of 4.1% among films, against a bar of 3.5% and 19% for predicting no change", "least_change_taken_as_resolved": "7%"}, "dielectric constant κ": {"bar": "missed, with an error in a change of 37% (45% among films), against a bar of 15% and 90% for predicting no change", "least_change_taken_as_resolved": "57%"}, "Tauc gap": {"bar": "missed, with an error in a change of 23%, against a bar of 9% and 39% for predicting no change", "least_change_taken_as_resolved": "26%"}, "mean bond length": {"bar": "missed, with an error in a change of 2.7% among films, against a bar of 2% and 22% for predicting no change", "least_change_taken_as_resolved": "4%"}, "mean coordination number": {"bar": "missed, with an error in a change of 13% (15% among films), against a bar of 10% and 69% for predicting no change", "least_change_taken_as_resolved": "17%"}}}, "atoms_in_the_cell": {"Hf": 24, "Lu": 4, "O": 66, "Y": 8}, "density_g_per_cm3": 8.759, "youngs_modulus_gpa": 159.912, "mean_coordination": 6.583, "mean_bond_length_angstrom": 2.173, "formation_energy_ev_per_atom": -3.817, "bulk_modulus_gpa": 145.517, "shear_modulus_gpa": 60.718, "failures": [], "structure_from_the_learned_potential": {"cubic_cell_side_angstrom": 10.902, "positions_angstrom": {"Hf": [[5.985, 6.338, 8.318], [10.094, 0.559, 1.89], [0.734, 9.4, 10.617], [9.349, 0.923, 8.929], [1.38, 6.384, 9.541], [8.775, 0.069, 5.159], [9.361, 6.16, 8.534], [3.716, 3.956, 0.263], [2.875, 3.592, 4.152], [3.781, 3.509, 7.37], [8.291, 7.845, 5.973], [5.379, 0.473, 0.631], [5.372, 9.172, 5.57], [3.683, 8.72, 9.211], [6.906, 3.372, 9.277], [4.044, 8.795, 2.787], [2.342, 1.219, 1.91], [9.152, 6.199, 2.702], [3.001, 0.628, 5.354], [0.448, 1.66, 6.527], [5.738, 1.825, 4.337], [6.428, 6.361, 0.484], [7.363, 9.027, 2.459], [10.441, 3.106, 3.679]], "Lu": [[3.326, 6.549, 6.066], [5.825, 0.284, 7.971], [8.233, 3.763, 6.122], [1.605, 5.876, 2.293]], "O": [[5.093, 4.934, 1.385], [6.04, 1.391, 2.398], [8.662, 10.427, 3.127], [10.658, 7.533, 10.065], [4.283, 2.848, 5.463], [1.251, 10.624, 5.943], [7.793, 7.457, 3.951], [1.393, 0.351, 0.223], [7.616, 10.702, 8.978], [9.76, 0.421, 6.906], [3.623, 1.458, 3.552], [6.395, 7.464, 6.668], [1.0, 10.742, 2.738], [1.539, 7.607, 5.709], [1.572, 2.152, 4.831], [3.035, 3.46, 9.245], [6.843, 9.963, 0.74], [7.293, 9.745, 5.964], [1.932, 9.827, 8.802], [3.615, 1.845, 0.367], [5.46, 2.422, 8.041], [8.329, 2.512, 8.118], [3.321, 9.684, 4.517], [4.828, 5.232, 7.095], [3.487, 5.477, 3.9], [4.696, 7.537, 4.618], [8.148, 4.024, 10.739], [3.82, 10.395, 1.598], [7.516, 4.946, 7.946], [9.026, 2.44, 2.314], [7.518, 1.69, 5.342], [1.025, 4.505, 3.864], [10.791, 6.999, 3.58], [5.549, 4.911, 9.838], [0.535, 2.277, 1.934], [10.699, 4.925, 9.472], [9.847, 9.073, 5.392], [10.01, 9.659, 0.919], [0.345, 1.817, 8.566], [5.041, 0.383, 5.809], [3.002, 7.002, 8.297], [8.177, 7.58, 1.234], [5.847, 9.708, 3.587], [2.275, 8.027, 10.615], [5.304, 7.594, 9.867], [10.185, 1.245, 4.385], [2.214, 5.305, 0.211], [7.688, 6.776, 9.697], [5.549, 7.589, 1.925], [9.123, 4.643, 4.087], [2.31, 7.883, 2.588], [2.642, 1.628, 7.178], [9.09, 5.965, 6.394], [10.331, 3.378, 5.982], [4.54, 10.705, 9.668], [0.348, 6.65, 7.725], [10.479, 5.151, 1.627], [9.008, 8.121, 7.882], [7.371, 5.392, 2.067], [6.304, 3.714, 3.974], [2.823, 3.488, 2.097], [4.544, 9.283, 7.417], [2.341, 4.591, 6.247], [9.566, 1.338, 10.891], [6.232, 2.15, 10.76], [10.288, 10.002, 9.214]], "Y": [[0.949, 8.948, 4.074], [10.247, 3.516, 0.182], [0.279, 9.021, 7.315], [8.481, 8.92, 10.15], [7.118, 3.215, 1.724], [2.436, 1.167, 9.36], [5.642, 5.801, 3.514], [0.274, 5.685, 5.63]]}}, "structure_relaxed_by_dft": {"cubic_cell_side_angstrom": 10.857, "positions_angstrom": {"Hf": [[5.924, 6.319, 8.289], [10.056, 0.55, 1.92], [0.741, 9.355, 10.602], [9.307, 0.918, 8.912], [1.385, 6.35, 9.482], [8.754, 0.039, 5.149], [9.311, 6.107, 8.507], [3.734, 3.938, 0.235], [2.851, 3.579, 4.118], [3.74, 3.496, 7.325], [8.243, 7.809, 5.972], [5.374, 0.479, 0.616], [5.345, 9.14, 5.54], [3.677, 8.699, 9.182], [6.872, 3.364, 9.22], [4.029, 8.767, 2.767], [2.343, 1.226, 1.882], [9.141, 6.192, 2.663], [2.969, 0.629, 5.309], [0.441, 1.659, 6.519], [5.719, 1.815, 4.339], [6.408, 6.32, 0.488], [7.321, 8.974, 2.453], [10.409, 3.082, 3.683]], "Lu": [[3.313, 6.534, 6.028], [5.84, 0.284, 7.898], [8.095, 3.76, 5.997], [1.627, 5.858, 2.267]], "O": [[5.123, 4.865, 1.41], [5.995, 1.433, 2.391], [8.612, 10.367, 3.124], [10.619, 7.494, 10.025], [4.249, 2.825, 5.428], [1.235, 10.583, 5.919], [7.752, 7.423, 3.941], [1.378, 0.368, 0.214], [7.594, 10.643, 8.966], [9.736, 0.389, 6.9], [3.613, 1.458, 3.524], [6.34, 7.413, 6.621], [1.032, 10.703, 2.724], [1.52, 7.584, 5.695], [1.541, 2.151, 4.8], [2.994, 3.459, 9.196], [6.816, 9.922, 0.743], [7.253, 9.716, 5.996], [1.919, 9.786, 8.778], [3.617, 1.845, 0.341], [5.412, 2.417, 8.007], [8.267, 2.476, 8.074], [3.3, 9.645, 4.486], [4.804, 5.195, 7.04], [3.49, 5.459, 3.873], [4.679, 7.526, 4.564], [8.114, 4.048, 10.68], [3.816, 10.367, 1.572], [7.436, 4.929, 7.894], [8.99, 2.439, 2.329], [7.474, 1.618, 5.364], [1.021, 4.492, 3.837], [10.769, 6.978, 3.554], [5.481, 4.89, 9.803], [0.539, 2.274, 1.932], [10.666, 4.885, 9.417], [9.796, 9.016, 5.365], [9.984, 9.592, 0.961], [0.336, 1.832, 8.561], [5.003, 0.388, 5.776], [3.027, 6.96, 8.261], [8.148, 7.532, 1.217], [5.825, 9.709, 3.573], [2.283, 7.986, 10.572], [5.287, 7.581, 9.857], [10.151, 1.187, 4.325], [2.238, 5.291, 0.195], [7.64, 6.732, 9.646], [5.536, 7.555, 1.928], [9.132, 4.665, 4.065], [2.295, 7.878, 2.547], [2.602, 1.632, 7.131], [9.028, 5.941, 6.367], [10.236, 3.322, 5.922], [4.535, 10.664, 9.616], [0.339, 6.619, 7.693], [10.451, 5.146, 1.576], [8.97, 8.079, 7.865], [7.355, 5.369, 2.094], [6.399, 3.721, 4.147], [2.82, 3.485, 2.068], [4.498, 9.24, 7.372], [2.306, 4.574, 6.209], [9.499, 1.326, 0.021], [6.214, 2.158, 10.713], [10.244, 9.964, 9.213]], "Y": [[0.947, 8.922, 4.063], [10.231, 3.483, 0.174], [0.262, 8.998, 7.302], [8.451, 8.869, 10.118], [7.106, 3.217, 1.709], [2.437, 1.154, 9.314], [5.666, 5.78, 3.542], [0.249, 5.663, 5.591]]}}, "run_times": ["melt and quench on the learned potential PET-MAD-S 1.6 (with VASP's single points, to correct its pressure), 6 runs (102 atoms): 6,672 to 14,063 s each on 4 vCPUs (AMD EPYC).", "r²SCAN+rVV10 relaxation in VASP, 6 runs (102 atoms): 569 to 4,562 s each on 16 vCPUs (AMD EPYC, Intel Xeon).", "r²SCAN response to a field in VASP, 4 runs (102 atoms): 1,352 to 2,580 s each on 16 vCPUs (AMD EPYC, Intel Xeon).", "r²SCAN+rVV10 force constants in VASP, 4 runs (102 atoms): 826 to 1,081 s each on 16 vCPUs (AMD EPYC, Intel Xeon).", "r²SCAN+rVV10 elastic constants in VASP, 6 runs (102 atoms): 1,476 to 2,511 s each on 16 vCPUs (AMD EPYC, Intel Xeon).", "HSE06 levels in VASP, 4 runs (102 atoms): 399 to 500 s each on 16 vCPUs (AMD EPYC).", "r²SCAN optical spectrum in VASP, 4 runs (102 atoms): 662 to 1,183 s each on 16 vCPUs (AMD EPYC, Intel Xeon)."]}